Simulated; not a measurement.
{"formula": "NaTlIn2I4", "space_group": "P2/m", "property": "relaxed structure and formation energy", "method": {"name": "r²SCAN+rVV10", "program": "our DFT code"}, "notes": ["A learned potential took the relaxation's first steps, and DFT finished it. No distortion of lower symmetry was looked for, except any that an order of spins or orbitals brings, so the crystal may be unstable against one.", "The values with spin–orbit coupling rest on a further run, with no atom moved. All the others leave it out. In our tests on six compounds, our DFT code and VASP differed by 0.01 eV per atom on average in the coupling's effect on the formation energy.", "The hull is built from a list of measured and predicted phases of these elements, in the same method. Most of those were relaxed by a learned potential and then loosely by DFT, which in a few left the potential's cell as it was.", "Without spin–orbit coupling, which lowers free atoms of Tl, Pb, Bi and Po, the cohesive energy is too high.", "A label such as In1 counts that element's sites, in the structure's order.", "The formation energy is relative to bcc Na, hcp Tl, fcc In and solid I₂.", "Our list of phases has no other structure of this formula, so none was compared.", "Without spin–orbit coupling, the gap in r²SCAN+rVV10 of a halide of Tl or Pb is typically about 10% too narrow.", "With spin–orbit coupling a gap in r²SCAN+rVV10 is usually too narrow, so it needn't be nearer the real one than the gap without."], "values": {"formation_energy_eV_per_atom": -0.759, "energy_above_hull_meV_per_atom": 51, "cohesive_energy_eV_per_atom": 2.58, "band_gap_eV": 1.59, "gap_is_direct": false, "least_direct_gap_eV": 1.66, "density_g_per_cm3": 5.08, "volume_Å3_per_atom": 39.42, "magnetic_order": "none", "formation_energy_with_spin_orbit_eV_per_atom": -0.727, "band_gap_with_spin_orbit_eV": 1.37, "least_direct_gap_with_spin_orbit_eV": 1.44, "dimensions_of_bonding": 3, "is_polar": false, "nearest_neighbours_Å": {"Na–I": 3.28, "In–I": 3.39, "Tl–I": 3.42}, "neighbours": {"Na": "6 I (2 at 3.28 and 4 at 3.29 Å) [NaI₆ octahedron]", "Tl": "6 I at 3.42 Å [TlI₆ octahedron, angles 86 to 94°]", "In1": "6 I at 3.39 Å [InI₆ octahedron, angles 86 to 94°]", "In2": "6 I (4 at 3.52 and 2 at 3.53 Å) [InI₆ octahedron, angles 85 to 95°]", "I1": "1 Na at 3.28 Å, 3 In (2 at 3.39 and 1 at 3.53 Å) and 2 Tl at 3.42 Å", "I2": "2 Na at 3.29 Å, 3 In (1 at 3.39 and 2 at 3.52 Å) and 1 Tl at 3.42 Å"}, "lowest_mixture_of_other_formulas": [{"formula": "InI", "space_group": "Cmcm", "share_of_atoms": 0.5, "formation_energy_eV_per_atom": -0.522, "structure_is_from": "the Materials Project"}, {"formula": "NaI", "space_group": "Fm-3m", "share_of_atoms": 0.25, "formation_energy_eV_per_atom": -1.472, "structure_is_from": "the Materials Project"}, {"formula": "TlI", "space_group": "Cmcm", "share_of_atoms": 0.25, "formation_energy_eV_per_atom": -0.724, "structure_is_from": "the Materials Project"}], "energy_above_that_mixture_meV_per_atom": 51}, "structure": {"cell": {"a": 8.353, "b": 4.768, "c": 8.373, "beta": 108.96}, "sites": [["Na", "1a", 0, 0, 0], ["Tl", "1f", 0, 0.5, 0.5], ["In", "1e", 0.5, 0.5, 0], ["In", "1g", 0.5, 0, 0.5], ["I", "2m", 0.2431, 0, 0.7613], ["I", "2n", 0.2344, 0.5, 0.2323]], "relaxed_in": "r²SCAN+rVV10", "before_relaxation": {"source": "a calculated one from the Alexandria database", "space_group": "P2/m", "cell": {"a": 8.495, "b": 4.885, "c": 8.51, "beta": 109.22}, "sites": [["Na", "1a", 0, 0, 0], ["Tl", "1f", 0, 0.5, 0.5], ["In", "1e", 0.5, 0.5, 0], ["In", "1g", 0.5, 0, 0.5], ["I", "2m", 0.2438, 0, 0.761], ["I", "2n", 0.2363, 0.5, 0.234]]}}, "notes_on_the_results": {"notes": ["Through its 6 I, Na shares edges with 2 Na, 4 Tl and 6 In, and corners with 6 In. Through its 6 I, Tl shares edges with 4 Na, 2 Tl and 6 In, and corners with 6 In. Through its 6 I, In1 shares edges with 4 Na, 2 Tl and 6 In, and corners with 6 Tl. Through its 6 I, In2 shares edges with 2 Na, 4 Tl and 6 In, and corners with 6 Na.", "No moments survive from a start with parallel spins.", "The band gap is indirect, from Γ to the zone-boundary point k = (0.5, 0.5, −0.5). The least direct gap lies at Γ. Here k is in the reciprocal axes of the conventional cell."], "on_the_method": {"known_error": "On compounds with a large volume per atom in our tests, it missed measured formation enthalpies by 0.06 eV per atom and volumes by 1.7% on average. Its competing phases and elements may have used any of our builds. Put on one zero, their energies agreed within 0.13 meV per atom in nine of ten, but about one magnetic run in fifty ended in another state."}}, "run_times": {"relaxation_and_ground_state": ["The learned potential PET-MAD, first guess at the structure, which DFT may not use (8 atoms): 13 s on 4 vCPUs (Intel Xeon).", "Our DFT code, r²SCAN+rVV10 single point, 2 runs (8 atoms): 13 s (16 k-points) and 19 s (32 k-points, spin-polarised) on 4 vCPUs (Intel Xeon).", "Our DFT code, r²SCAN+rVV10 relaxation (8 atoms, 32 k-points, 6 steps): 35 s on 4 vCPUs (Intel Xeon).", "Our DFT code, r²SCAN+rVV10 relaxation (8 atoms, 120 k-points, 4 steps): 17 s on 16 vCPUs (Intel Xeon).", "Our DFT code, r²SCAN+rVV10 single point with band energies (8 atoms, 32 k-points, bands at 88 k-points): 11 s on 16 vCPUs (Intel Xeon).", "Our DFT code, r²SCAN+rVV10 single point with band energies (8 atoms, 32 k-points, bands at 31 k-points): 17 s on 4 vCPUs (Intel Xeon).", "Our DFT code, r²SCAN+rVV10+SOC single point with band energies, 2 runs (8 atoms, 16 k-points): 6 s (bands at 11 k-points) and 12 s (with a search for the band edges over many further k-points) on 16 vCPUs.", "Together these used 19 vCPU-minutes."]}}